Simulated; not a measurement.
{"formula": "Cr(BF4)2", "space_group": "C2/c", "property": "Bader charges", "method": {"name": "r²SCAN+U (U = 1 eV on Cr), with Bader's analysis of the density", "program": "our DFT code", "known_error": "In our tests on over 100 crystals, our DFT code's and VASP's mean charges of an element differed by 0.01 e in the median, and by about 0.3 e at most, in perchlorates, where our DFT code's match a calculation with all the electrons."}, "notes": ["A Bader charge is not an oxidation state: in a salt it's usually smaller, and in an alloy it also counts how the atoms share the space.", "Our own script averages the atoms' charges, and gives any maximum of the density on a bond between two like atoms of a non-metal or metalloid to those atoms.", "The remaining notes are on the crystal's structure and ground state.", "In our tests on five chlorides and bromides, the gap in r²SCAN with a U was up to 1.5 eV too narrow. We have tested no fluoride, whose gap may be several eV too narrow.", "r²SCAN+U can choose the wrong magnetic order, or give one to a crystal that really has none."], "caution": "The crystal's structure or ground state is in some doubt; see the notes after the results.", "values": {"mean_charges_e": {"Cr": 1.66, "B": 2.52, "F": -0.84}, "mean_basin_volumes_Å3": {"Cr": 11.3, "B": 1.0, "F": 14.3}}, "structure": {"cell": {"a": 9.441, "b": 6.618, "c": 9.23, "beta": 112.28}, "sites": [["Cr", "4e", 0, 0.2423, 0.25], ["B", "8f", 0.1963, 0.0189, 0.5624], ["F", "8f", 0.1377, 0.1749, 0.617], ["F", "8f", 0.1431, 0.0323, 0.3941], ["F", "8f", 0.1387, 0.4634, 0.3795], ["F", "8f", 0.1591, 0.1683, 0.1026]], "relaxed_in": "r²SCAN+U (U = 1 eV on Cr)", "starting_structure": "a calculated one from the Alexandria database"}, "ground_state": {"method": "r²SCAN+U", "program": "our DFT code", "energy_above_hull_meV_per_atom": 11, "magnetic_order": "ferromagnetic", "kind_of_order_is_decided_in_this_method": false}, "notes_on_the_results": {"notes": ["The basins leave out 4% of the cell, where the density is under 0.001 electrons per bohr³.", "The remaining notes are on the crystal's structure and ground state.", "The crystal lies 11 meV per atom above another structure of this formula, one from our own calculations in space group C2/m.", "The magnetic order is undecided, since the lowest states are too close to rank with confidence.", "The gap depends on the order: in r²SCAN+U and on the same k-points, another state, with opposed spins and no net moment, has a gap that is 0.08 eV wider."]}, "run_times": {"this_property": ["Our DFT code, r²SCAN+U single point with Bader charges (22 atoms, 168 k-points, spin-polarised): 34 s on 16 vCPUs (AMD EPYC)."]}}